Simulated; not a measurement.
{"material": "amorphous SiO₂/largely crystalline HfO₂ with an oxide layer of 75% Sc and 25% Mg", "family": "dipole layers between amorphous silica and largely crystalline hafnia", "design": {"dopant": "Mg", "codopant": "Sc", "share": 75}, "added_cations_1e14_per_cm2": {"Mg": 1.81, "Sc": 5.44}, "method": "Learned potentials made this structure. NEP89 quenched the two films, and PET-MAD relaxed them, and then, with every mass set to 25 u, melted the middle of the stack at 5000 K, held it at 3200 K for 4.5 ps, cooled it to 1400 K in 9 ps and then to 100 K, and relaxed it. r²SCAN at 500 eV (PAW, Γ point, dipole correction) then relaxed it for up to 12 steps, towards 0.12 eV/Å. Atoms tagged 0 stayed where the potentials put them, and those tagged 2 moved as one body. The undoped stacks' and crystalline oxides' values were calculated beforehand in the DFT code, with the same PAW files. A threshold shift is the vacuum step of a blank, which is the same stack with a layer of HfO₂, less this stack's.", "check_against_measurements": "This method missed its check: for six elements, differences between mean shifts were 0.32 V off, where 0.25 was allowed and predicting no change gives 0.44. That supports a large change's direction, and not its size. The other quantities are unchecked. Measured with Sc alone, in other stacks: −0.05 V for a whole film of its oxide, with fixed charge taken out (Adachi et al., ECS Transactions 11(4), 157, 2007).", "limits": "There is no silicon channel, gate metal or fixed charge, and the layer was put at the interface by hand. The potentials have no explicit long-range electrostatics. PET-MAD's energies favour large dipoles more than r²SCAN's do, so it probably exaggerates differences between layers. The slab's free faces can set its gap. The melt's height is fixed by an assumed volume for each oxide, which the added thickness mostly repeats.", "note": "This is one small glass. Its step scatters from glass to glass by 0.6 to 1.2 V, depending on the layer, so only the mean of many is a prediction. A state's shares are as the DFT code divides it among the atoms, and another division would give other shares.", "zero_of_the_shifts": "The blank only adds HfO₂ to HfO₂, which should shift nothing, yet its vacuum step lies 0.26 ± 0.05 V from that of the stack with no layer, for an unknown cause. So the zero of these shifts is unsure by about that much, and those from the blank were mostly more negative than the measured ones. This layer's mean shift is negative from the blank and positive from the stack with no layer, so the calculation doesn't show which way it moves a threshold.", "threshold_shift_of_all_cells_V": {"mean": -0.183, "standard_error": 0.07, "cells": 128, "mean_from_the_stack_with_no_layer": 0.082}, "r2SCAN": {"vacuum_step_hafnia_less_silica_eV": -0.441, "slab_gap_eV": 3.887, "highest_filled_state_shares": {"Si": 0.02, "O": 0.94, "Hf": 0.01, "Sc": 0.03, "Mg": 0.0}, "lowest_empty_state_shares": {"Si": 0.0, "O": 0.4, "Hf": 0.59, "Sc": 0.0, "Mg": 0.0}, "threshold_shift_V": -1.411, "largest_force_left_eV_per_angstrom": 0.091, "dopants": {"Mg": {"effective_coordination_number": 3.99, "oxygen_bond_angstrom": 2.035, "share_of_its_oxygens_on_Si": 0.33, "share_of_its_oxygens_on_Hf": 0.67}, "Sc": {"effective_coordination_number": 4.26, "oxygen_bond_angstrom": 2.036, "share_of_its_oxygens_on_Si": 0.5, "share_of_its_oxygens_on_Hf": 0.5}}, "Si_O_Si_bridges": 41, "oxygens_on_one_Si": 14, "O_O_bonds": 0}, "structure_from_the_learned_potentials": {"cell_angstrom": [10.5, 10.5, 29.0], "elements": "Si Si Si O O O O O Si O O O O O O O O O Si O Si O O O Si O O O O O Si O Si O O Si Si O Si Si Si O O O Si O O O Si O O Si O Si Si O O O O O O O O Si O O O Si Si O Si Si Hf O O Hf Hf O Hf O O O O O O Hf O Hf O Hf Hf O O Hf Hf O O O O Hf O O Hf O O O O Hf Hf Hf O Hf O O O O O Hf O O O O O Hf O Hf Hf O Hf O O O Hf O Hf O O O O O Hf O O O O O O Sc O Sc O Sc Mg O O O Sc Mg O O Sc Sc O", "tags": "1010001100100101101101001010101101011000111101100110110100011001010110001221222122211212222212121222111211211122111121211121212211112222212111211111111111111111111", "positions_angstrom": [[6.714, 10.439, 11.656], [5.356, 6.507, 6.117], [5.539, 1.595, 9.435], [4.18, 5.397, 5.956], [1.628, 4.806, 5.884], [1.114, 8.47, 8.051], [4.756, 2.443, 10.561], [5.734, 3.909, 12.456], [8.049, 5.33, 6.329], [6.78, 2.412, 8.782], [6.666, 1.301, 12.564], [6.089, 2.103, 6.265], [2.906, 4.525, 8.18], [3.019, 3.774, 12.112], [0.042, 10.028, 6.252], [8.136, 3.235, 11.728], [6.494, 6.914, 12.315], [6.75, 5.894, 5.524], [3.148, 5.549, 9.396], [8.158, 9.724, 11.607], [1.043, 8.726, 6.459], [5.445, 7.917, 10.082], [2.514, 9.02, 5.9], [9.442, 9.755, 8.585], [0.33, 2.01, 9.67], [4.476, 9.098, 7.803], [5.607, 9.398, 12.242], [7.927, 3.803, 6.837], [7.418, 3.297, 14.293], [8.487, 1.21, 7.034], [9.288, 3.93, 10.906], [1.707, 2.796, 10.083], [0.017, 8.71, 9.209], [0.048, 7.426, 15.189], [3.513, 2.834, 6.243], [1.675, 4.011, 11.157], [7.01, 2.846, 12.829], [0.571, 7.324, 5.798], [4.574, 1.642, 6.616], [4.758, 7.742, 8.637], [4.518, 3.799, 11.364], [8.413, 9.106, 14.954], [6.166, 0.306, 10.152], [6.505, 0.345, 15.503], [0.358, 5.767, 6.237], [9.684, 3.175, 9.542], [10.408, 1.17, 10.952], [5.62, 6.753, 7.7], [9.351, 6.058, 8.763], [0.175, 4.133, 11.81], [8.802, 5.346, 10.194], [4.083, 9.208, 6.222], [4.433, 5.035, 10.299], [3.252, 6.871, 13.628], [9.804, 0.37, 7.456], [9.579, 7.432, 9.584], [4.896, 7.964, 5.498], [0.142, 5.61, 7.858], [4.504, 1.344, 8.221], [9.728, 8.088, 12.828], [3.856, 7.39, 12.186], [0.369, 1.413, 8.161], [4.37, 0.25, 5.798], [5.316, 7.894, 11.723], [9.456, 5.36, 5.502], [1.872, 5.427, 10.384], [3.315, 7.041, 8.803], [9.807, 8.614, 14.374], [7.303, 9.595, 16.089], [8.207, 6.273, 7.649], [3.06, 4.377, 6.557], [7.349, 2.369, 7.246], [10.496, 5.583, 14.18], [9.835, 5.145, 23.446], [6.338, 7.952, 23.501], [7.896, 8.566, 19.502], [1.089, 9.103, 23.07], [9.837, 10.395, 23.447], [8.086, 3.852, 23.075], [2.568, 1.477, 19.922], [1.087, 7.633, 21.68], [1.085, 5.109, 21.488], [2.836, 5.145, 23.442], [0.864, 9.86, 17.53], [0.431, 4.376, 18.421], [2.837, 1.269, 21.972], [9.758, 5.0, 16.071], [8.089, 9.102, 23.075], [6.334, 2.702, 23.502], [6.336, 1.266, 21.977], [1.086, 3.853, 23.07], [8.084, 2.382, 21.688], [1.23, 1.949, 17.815], [2.838, 6.519, 21.972], [0.6, 3.468, 16.524], [4.595, 10.358, 21.489], [4.058, 2.627, 14.773], [2.838, 7.955, 23.497], [4.592, 5.109, 21.49], [4.587, 3.853, 23.072], [9.929, 6.816, 19.883], [8.2, 4.546, 18.235], [1.026, 8.255, 19.398], [8.088, 7.632, 21.686], [8.831, 5.671, 13.096], [6.196, 9.528, 19.308], [8.086, 5.106, 21.492], [3.075, 5.752, 18.126], [9.67, 5.986, 18.02], [2.641, 0.444, 18.114], [4.59, 7.633, 21.684], [9.835, 1.267, 21.975], [6.907, 5.473, 15.807], [8.221, 10.087, 17.427], [2.764, 6.827, 19.906], [6.17, 2.809, 17.018], [8.086, 10.357, 21.492], [4.654, 8.332, 19.597], [6.336, 5.143, 23.449], [9.784, 9.457, 19.482], [4.987, 5.031, 17.995], [1.099, 7.019, 17.851], [1.085, 10.358, 21.488], [9.805, 0.623, 18.069], [9.84, 7.954, 23.498], [7.728, 3.704, 16.328], [4.591, 9.103, 23.073], [1.085, 2.382, 21.681], [1.322, 3.047, 19.663], [6.349, 8.355, 16.39], [6.338, 7.045, 19.865], [9.827, 1.92, 19.74], [6.338, 6.516, 21.976], [4.588, 2.384, 21.682], [9.836, 6.518, 21.974], [6.337, 10.393, 23.451], [2.838, 10.396, 23.44], [2.828, 9.326, 19.296], [2.835, 2.705, 23.496], [1.87, 5.979, 13.458], [5.03, 3.159, 18.745], [4.307, 7.413, 17.876], [9.837, 2.704, 23.499], [8.201, 7.35, 17.942], [0.363, 9.863, 14.186], [6.431, 2.495, 19.899], [3.133, 0.018, 16.18], [6.275, 6.632, 17.337], [2.974, 8.082, 14.611], [3.015, 4.157, 14.554], [2.386, 4.635, 16.502], [1.793, 9.212, 15.588], [8.148, 3.386, 19.863], [3.046, 3.992, 19.258], [4.318, 5.757, 14.186], [4.275, 1.526, 17.907], [10.164, 10.043, 11.969], [6.313, 5.542, 13.932], [9.37, 2.28, 16.753], [0.67, 9.125, 10.588], [8.441, 7.054, 11.769], [4.894, 1.335, 15.95], [0.895, 3.727, 14.542]]}, "structure_after_r2SCAN": {"cell_angstrom": [10.5, 10.5, 29.0], "elements": "Si Si Si O O O O O Si O O O O O O O O O Si O Si O O O Si O O O O O Si O Si O O Si Si O Si Si Si O O O Si O O O Si O O Si O Si Si O O O O O O O O Si O O O Si Si O Si Si Hf O O Hf Hf O Hf O O O O O O Hf O Hf O Hf Hf O O Hf Hf O O O O Hf O O Hf O O O O Hf Hf Hf O Hf O O O O O Hf O O O O O Hf O Hf Hf O Hf O O O Hf O Hf O O O O O Hf O O O O O O Sc O Sc O Sc Mg O O O Sc Mg O O Sc Sc O", "tags": "1010001100100101101101001010101101011000111101100110110100011001010110001221222122211212222212121222111211211122111121211121212211112222212111211111111111111111111", "positions_angstrom": [[6.624, 10.436, 11.629], [5.356, 6.507, 6.117], [5.527, 1.606, 9.43], [4.18, 5.397, 5.956], [1.628, 4.806, 5.884], [1.114, 8.47, 8.051], [4.723, 2.46, 10.533], [5.672, 3.92, 12.425], [8.049, 5.33, 6.329], [6.78, 2.412, 8.782], [6.542, 1.307, 12.502], [6.089, 2.103, 6.265], [2.906, 4.525, 8.18], [2.947, 3.772, 12.06], [0.042, 10.028, 6.252], [8.034, 3.186, 11.605], [6.366, 6.924, 12.301], [6.75, 5.894, 5.524], [3.118, 5.558, 9.39], [8.07, 9.74, 11.572], [1.043, 8.726, 6.459], [5.451, 7.923, 10.071], [2.514, 9.02, 5.9], [9.442, 9.755, 8.585], [0.282, 2.022, 9.658], [4.476, 9.098, 7.803], [5.501, 9.415, 12.222], [7.927, 3.803, 6.837], [7.411, 3.245, 14.193], [8.487, 1.21, 7.034], [9.202, 3.929, 10.858], [1.652, 2.814, 10.057], [0.017, 8.71, 9.209], [-0.134, 7.363, 15.062], [3.513, 2.834, 6.243], [1.604, 4.035, 11.116], [6.939, 2.836, 12.75], [0.571, 7.324, 5.798], [4.574, 1.642, 6.616], [4.758, 7.742, 8.637], [4.454, 3.802, 11.343], [8.219, 9.03, 14.821], [6.102, 0.285, 10.115], [6.321, 0.31, 15.3], [0.358, 5.767, 6.237], [9.636, 3.182, 9.496], [10.344, 1.186, 10.932], [5.62, 6.753, 7.7], [9.351, 6.058, 8.763], [0.094, 4.147, 11.748], [8.726, 5.341, 10.137], [4.083, 9.208, 6.222], [4.393, 5.055, 10.303], [3.087, 6.847, 13.488], [9.804, 0.37, 7.456], [9.58, 7.428, 9.573], [4.896, 7.964, 5.498], [0.142, 5.61, 7.858], [4.504, 1.344, 8.221], [9.601, 8.047, 12.712], [3.726, 7.416, 12.076], [0.369, 1.413, 8.161], [4.37, 0.25, 5.798], [5.213, 7.915, 11.701], [9.456, 5.36, 5.502], [1.813, 5.445, 10.339], [3.315, 7.041, 8.803], [9.624, 8.558, 14.265], [7.085, 9.555, 15.918], [8.207, 6.273, 7.649], [3.06, 4.377, 6.557], [7.349, 2.369, 7.246], [10.344, 5.533, 14.009], [9.581, 5.078, 23.221], [6.085, 7.885, 23.277], [7.655, 8.556, 19.288], [0.835, 9.036, 22.846], [9.583, 10.328, 23.222], [7.832, 3.785, 22.85], [2.324, 1.458, 19.714], [0.833, 7.566, 21.455], [0.832, 5.042, 21.263], [2.582, 5.078, 23.217], [0.632, 9.853, 17.344], [0.215, 4.368, 18.214], [2.583, 1.202, 21.747], [9.551, 4.958, 15.866], [7.835, 9.035, 22.85], [6.08, 2.635, 23.278], [6.082, 1.199, 21.752], [0.832, 3.786, 22.845], [7.831, 2.314, 21.464], [1.006, 1.932, 17.616], [2.584, 6.452, 21.747], [0.378, 3.433, 16.338], [4.341, 10.291, 21.264], [3.889, 2.591, 14.613], [2.584, 7.888, 23.272], [4.338, 5.042, 21.265], [4.333, 3.786, 22.848], [9.705, 6.768, 19.66], [8.006, 4.531, 18.067], [0.787, 8.232, 19.22], [7.834, 7.565, 21.461], [8.703, 5.61, 12.904], [5.947, 9.51, 19.106], [7.832, 5.039, 21.267], [2.838, 5.734, 17.929], [9.46, 5.99, 17.789], [2.408, 0.434, 17.929], [4.336, 7.566, 21.459], [9.581, 1.2, 21.75], [6.711, 5.442, 15.672], [7.975, 10.053, 17.267], [2.509, 6.787, 19.697], [5.941, 2.779, 16.825], [7.832, 10.29, 21.268], [4.411, 8.315, 19.405], [6.082, 5.076, 23.224], [9.551, 9.425, 19.289], [4.744, 5.014, 17.777], [0.883, 7.039, 17.634], [0.831, 10.291, 21.263], [9.573, 0.604, 17.871], [9.586, 7.888, 23.273], [7.53, 3.67, 16.206], [4.337, 9.036, 22.848], [0.831, 2.315, 21.456], [1.081, 3.042, 19.47], [6.106, 8.335, 16.208], [6.092, 7.022, 19.628], [9.583, 1.886, 19.53], [6.084, 6.45, 21.751], [4.334, 2.316, 21.458], [9.582, 6.451, 21.749], [6.084, 10.326, 23.226], [2.584, 10.328, 23.216], [2.587, 9.302, 19.1], [2.581, 2.638, 23.271], [1.71, 5.967, 13.279], [4.788, 3.138, 18.53], [4.058, 7.402, 17.68], [9.583, 2.638, 23.275], [7.975, 7.325, 17.738], [0.173, 9.82, 14.108], [6.179, 2.488, 19.688], [2.928, -0.031, 16.012], [6.032, 6.615, 17.177], [2.801, 8.033, 14.491], [2.845, 4.121, 14.416], [2.151, 4.629, 16.305], [1.602, 9.122, 15.504], [7.9, 3.37, 19.678], [2.806, 3.959, 19.036], [4.141, 5.725, 14.036], [4.045, 1.495, 17.719], [10.082, 10.045, 11.942], [6.119, 5.559, 13.832], [9.15, 2.243, 16.573], [0.652, 9.135, 10.588], [8.292, 7.044, 11.663], [4.692, 1.271, 15.777], [0.732, 3.679, 14.364]]}, "run_times": ["melt and quench of 2 cells with the learned potential PET-MAD, 64 runs (163 atoms): 2,967 to 6,470 s each on 4 vCPUs (AMD EPYC, Intel Xeon).", "r²SCAN relaxation, 128 runs (163 atoms): 99 to 826 s each on 16 vCPUs (AMD EPYC, Intel Xeon).", "HSE06 single point, 4 runs (163 atoms): 669 to 952 s each on 16 vCPUs (Intel Xeon)."]}